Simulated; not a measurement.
{"formula": "Sn2Sb2Te5", "space_group": "P-3m1", "property": "electric field gradients and quadrupole couplings", "method": {"name": "r²SCAN+rVV10", "program": "dft", "known_error": "In our tests on 74 crystals, 83 quadrupole couplings of various elements lay typically 10% from the measured ones, and within 25% four times in five, though small ones can be far off."}, "notes": ["The gradients are for atoms at rest. Vzz is the tensor's principal value of largest size. A coupling is the size of eQVzz/h, for the isotope's tabulated quadrupole moment Q (Stone, IAEA, INDC(NDS)-0833, 2021). A site's number counts its element's sites in the structure's order.", "Spin–orbit coupling is left out, which can move the gradients at and beside Sn, Sb and Te. In our tests it moved some heavy elements' by next to nothing, and Bi's in Bi₂Se₃ by over half."], "caution": "Some of these results are doubtful; see the notes after them.", "values": {"sites": {"Sn": {"Vzz_1e21_V_per_m2": -4.66, "asymmetry": 0.0}, "Sb": {"Vzz_1e21_V_per_m2": 1.27, "asymmetry": 0.0, "Vzz_axis": "along c", "isotope": "121Sb", "quadrupole_coupling_size_MHz": 16.7, "highest_NQR_line_MHz": 5.0}, "Te1": {"Vzz_1e21_V_per_m2": 8.7, "asymmetry": 0.0}, "Te2": {"Vzz_1e21_V_per_m2": -4.68, "asymmetry": 0.0}, "Te3": {"Vzz_1e21_V_per_m2": -1.28, "asymmetry": 0.0}}}, "structure": {"cell": {"a": 4.338, "c": 18.012}, "sites": [["Sn", "2c", 0, 0, 0.3293], ["Sb", "2d", "1/3", "2/3", 0.1075], ["Te", "1a", 0, 0, 0], ["Te", "2d", "1/3", "2/3", 0.4164], ["Te", "2d", "1/3", "2/3", 0.7983]], "relaxed_in": "r²SCAN+rVV10", "starting_structure": "a calculated one from the Alexandria database"}, "ground_state": {"method": "r²SCAN+rVV10", "program": "dft", "energy_above_hull_meV_per_atom": 16, "magnetic_order": "none"}, "notes_on_the_results": {"notes": ["By Löwdin's projections, Sb's p orbital along the axis of Vzz holds 0.94 electrons, and the two across it 0.95 each on average. These counts move charge from anions to cations, so they compare only between sites with like neighbours, and to about 0.03 electron. In our tests an imbalance of under 0.2 electron followed the gradient poorly.", "At Sn, Te1, Te2 and Te3, a coarser mesh of k-points may change the gradient by up to a quarter, or by 0.04 × 10²¹ V/m² where it is small.", "The remaining notes are on the crystal's structure and ground state.", "The ground state's bands, in r²SCAN+rVV10, touch or overlap only slightly, and that functional can close a real gap.", "Spin–orbit coupling takes the ground state's density of states at the Fermi level from 0.07 to 0.03 per eV per atom."]}, "run_times": {"this_property": ["r²SCAN+rVV10 single point with electric field gradients, 2 runs (9 atoms): 15 s (900 k-points) and 26 s (1,815 k-points) on 16 vCPUs (AMD EPYC).", "r²SCAN+rVV10 single point (9 atoms, 441 k-points): 12 s on 16 vCPUs (AMD EPYC).", "Together these used 14 vCPU-minutes."]}}